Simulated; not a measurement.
{"formula": "CaRuIrGe2", "space_group": "I-4m2", "property": "optical response and colour of a metal", "method": {"name": "r²SCAN", "program": "dft", "known_error": "In our tests on 21 metals, its reflectance near 633 nm missed the measured one by 4 percentage points in the median, but by 19 to 28 in copper, TiN and AuAl₂, and in an earlier test by 38 in VN."}, "notes": ["The spectrum is that of independent particles, without local fields or spin–orbit coupling. The free electrons' damping isn't calculated, but taken as 0.1 eV. The transitions between bands are smeared by 0.1 eV, and their lifetimes, which would smooth peaks and dips, are left out.", "A reflectance is a flat surface's at normal incidence, and the colour is that of its mirror reflection in daylight. They and ε are means over polarisations. The film is free-standing and has that mean ε, and the sunlight is AM1.5G. The sphere is far smaller than the wavelength, and a value for a range is a mean over photon energy.", "The lowest plasmon is taken as the first energy at which ε₁ rises through zero with an ε₂ under 2, or under 5 if that zero is sharp. The strongest peak of energy loss can lie far higher. Over 8 eV ε₁ often grazes zero, so the plasmon can be many eV wide, and another zero could have counted. Its energy hasn't been tested against measurement."], "structure": {"cell": {"a": 4.218, "c": 10.112}, "sites": [["Ca", "2a", 0, 0, 0], ["Ru", "2c", 0, 0.5, 0.25], ["Ir", "2d", 0, 0.5, 0.75], ["Ge", "4e", 0, 0, 0.37]], "relaxed_in": "r²SCAN", "starting_structure": "a calculated one from the Open Quantum Materials Database"}, "values": {"unscreened_plasma_energy_of_free_electrons_eV": 3.77, "least_unscreened_plasma_energy_over_polarisations_eV": 3.47, "polarisation_of_plasmon_and_onset": "along c", "lowest_plasmon_eV": 15.4, "interband_onset_eV": null, "reflectance_percent": {"450 nm": 39, "550 nm": 44, "633 nm": 48, "650 nm": 48}, "permittivity_at_633_nm": {"ε1": 3.8, "ε2": 18}, "interband_ε2": {"0.5 eV": 22, "0.75 eV": 15, "1 eV": 13, "1.25 eV": 18, "1.5 eV": 16, "2 eV": 17, "3 eV": 11, "5 eV": 8.0}, "colour_CIELAB": {"L*": 73, "a*": 3, "b*": 7, "C*": 7}, "sunlight_absorbed_by_an_opaque_piece_percent": 53, "daylight_through_a_10_nm_film_percent": 32, "width_of_hyperbolic_range_eV": 0.0, "absorption_of_a_small_sphere_in_water_um2_per_um3": {"400 to 700 nm": 16, "700 to 1350 nm": 6.6}, "mean_interband_ε2_from_800_to_2500_nm": 16}, "ground_state": {"method": "r²SCAN", "program": "dft", "energy_above_hull_meV_per_atom": 0, "magnetic_order": "none"}, "notes_on_the_results": {"notes": ["The free electrons' plasma energy is 3.77 eV (3.5 across c and 4.3 along c). The plasmon is given for light polarised along c, where the crystal conducts best. That polarisation's ε₁ first rises through zero at 1.10 eV, but with an ε₂ of 13 that is too damped to count as a plasmon. The lowest zero that is sharp, or has little loss, is the plasmon at 15.40 eV.", "Up to 8 eV, the mean ε₂ of the transitions between bands has a local peak of 18 at 1.8 eV. For light polarised along c, the ε₂ of the transitions between bands is already over 1 at 0.3 eV, the lowest energy that is looked at, so no onset is given. A clear window, in which it stays under 1 just above the plasmon, is looked for only where the plasmon lies under 5 eV.", "At 633 nm, depending on the polarisation, it reflects 50% across c and 45% along c, a contrast of 5 points.", "The absorption of a small sphere of it in water has no strong, clear peak between 0.5 and 5 eV, but rises to 54 μm² per μm³ by 5 eV. The sphere's plasmon needs ε₁ near −3.5 and a small ε₂.", "From 4.49 eV to 5.08 eV, ε₁ is negative for one polarisation and positive for another, and that is the widest of several such stretches. But to count as hyperbolic it has to be larger in size than ε₂ in both, and no such range is 0.05 eV wide. Within that stretch it comes nearest at 4.80 eV, where ε is −0.41 + 7.5i across c and 4.7 + 8.8i along c."]}, "run_times": {"this_property": ["r²SCAN single point with independent-particle optics (5 atoms, 600 k-points, 42 empty bands): 6.2 min on 4 vCPUs (AMD EPYC)."]}}